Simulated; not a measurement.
{"formula": "Pb2NbO2(SeO3)2Cl", "space_group": "P2_1", "property": "a calculation that gave no result", "of": "the paramagnet's gap, local moments and mass enhancement, from its d electrons' repulsion", "method": {"name": "DFT+DMFT, starting from the crystal as relaxed in r²SCAN", "program": "Quantum ESPRESSO 7.5", "settings": {"double_counting": "following", "bands": "pbesol", "kelvin": 600, "anion_u": true}, "in_general": "Dynamical mean-field theory solves open d shells' density–density repulsion by quantum Monte Carlo, without magnetic order, spin–orbit coupling or correlations between atoms. It starts from DFT, with a fixed U lowering anions' p levels. U is from linear response (±0.5 eV), and J 70% of the atom's. Gaps are mostly within 1 eV of measurement (Fe₂O₃'s is nearly doubled), γ within about threefold. Some Mott insulators stay metallic. This calculation starts from PBEsol's bands. In our tests its gaps on r²SCAN's and PBEsol's bands differed by up to about 0.8 eV, either way. On r²SCAN's its γ was lower in 9 of 10 metals, typically by 15%, and so further below measurement in 8. On r²SCAN's bands over a third of the high-spin oxides of Mn, Fe and Co didn't settle, and so got no values. On PBEsol's, the fluoride MnF₂'s gap is 2 to 4 eV too narrow. Quantum ESPRESSO gives the bands and U. TRIQS gives the orbitals and lattice sums, and w2dynamics the Monte Carlo, which TRIQS repeats. Our own scripts run the loop, fit the self-energy, and derive gaps, masses and γ."}, "notes": ["Its times may leave out other runs that it had begun."], "structure": {"cell": {"a": 8.656, "b": 5.429, "c": 10.803, "beta": 112.31}, "sites": [["Pb", "2a", 0.1837, 0, 0.202], ["Pb", "2a", 0.3122, 0.4523, 0.5213], ["Nb", "2a", 0.342, 0.4465, 0.9302], ["Se", "2a", 0.1142, 0.9479, 0.7932], ["Se", "2a", 0.483, 0.4443, 0.2715], ["Cl", "2a", 0.1421, 0.9306, 0.4523], ["O", "2a", 0.0918, 0.3998, 0.2654], ["O", "2a", 0.1262, 0.2184, 0.8807], ["O", "2a", 0.1759, 0.7344, 0.923], ["O", "2a", 0.3185, 0.3815, 0.1267], ["O", "2a", 0.3289, 0.505, 0.7648], ["O", "2a", 0.421, 0.6967, 0.3339], ["O", "2a", 0.4383, 0.2198, 0.3672], ["O", "2a", 0.4695, 0.1415, 0.9637]], "relaxed_in": "r²SCAN", "starting_structure": "a measured one from the Crystallography Open Database"}, "notes_on_the_results": {"notes": ["In PBEsol without spin, the d shell of Nb has under 0.25 states in the nearest 1.5 eV of the filled bands or of the empty ones. That is this method's cut-off, so it finds no open shell to correlate."]}, "run_times": {"this_calculation": ["Quantum ESPRESSO, PBEsol ground state with its orbital projections (28 atoms): 1.8 min on 16 vCPUs (Intel Xeon)."]}}